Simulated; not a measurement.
{"material": "amorphous SiO₂/largely crystalline HfO₂ with an oxide layer of 75% Be and 25% Ge", "family": "dipole layers between amorphous silica and largely crystalline hafnia", "design": {"dopant": "Be", "codopant": "Ge", "share": 25}, "added_cations_1e14_per_cm2": {"Be": 5.44, "Ge": 1.81}, "method": "Learned potentials made this structure. NEP89 quenched the two films, and PET-MAD relaxed them, and then, with every mass set to 25 u, melted the middle of the stack at 5000 K, held it at 3200 K for 4.5 ps, cooled it to 1400 K in 9 ps and then to 100 K, and relaxed it. r²SCAN at 500 eV (PAW, Γ point, dipole correction) then relaxed it for up to 12 steps, towards 0.12 eV/Å. Atoms tagged 0 stayed where the potentials put them, and those tagged 2 moved as one body. The undoped stacks' and crystalline oxides' values were calculated beforehand in the DFT code, with the same PAW files. A threshold shift is the vacuum step of a blank, which is the same stack with a layer of HfO₂, less this stack's.", "check_against_measurements": "This method missed its check: for six elements, differences between mean shifts were 0.32 V off, where 0.25 was allowed and predicting no change gives 0.44. That supports a large change's direction, and not its size. The other quantities are unchecked. No measured shift was compared for Be. No measured shift was compared for Ge.", "limits": "There is no silicon channel, gate metal or fixed charge, and the layer was put at the interface by hand. The potentials have no explicit long-range electrostatics. PET-MAD's energies favour large dipoles more than r²SCAN's do, so it probably exaggerates differences between layers. The slab's free faces can set its gap. The melt's height is fixed by an assumed volume for each oxide, which the added thickness mostly repeats.", "note": "This is one small glass. Its step scatters from glass to glass by 0.6 to 1.2 V, depending on the layer, so only the mean of many is a prediction. A state's shares are as the DFT code divides it among the atoms, and another division would give other shares.", "zero_of_the_shifts": "The blank only adds HfO₂ to HfO₂, which should shift nothing, yet its vacuum step lies 0.26 ± 0.05 V from that of the stack with no layer, for an unknown cause. So the zero of these shifts is unsure by about that much, and those from the blank were mostly more negative than the measured ones.", "threshold_shift_of_all_cells_V": {"mean": 0.095, "standard_error": 0.079, "cells": 124, "mean_from_the_stack_with_no_layer": 0.355}, "r2SCAN": {"vacuum_step_hafnia_less_silica_eV": -2.642, "slab_gap_eV": 3.249, "highest_filled_state_shares": {"Si": 0.04, "O": 0.94, "Hf": 0.0, "Be": 0.02, "Ge": 0.0}, "lowest_empty_state_shares": {"Si": 0.0, "O": 0.4, "Hf": 0.59, "Be": 0.01, "Ge": 0.0}, "threshold_shift_V": 1.162, "largest_force_left_eV_per_angstrom": 0.403, "dopants": {"Be": {"effective_coordination_number": 3.05, "oxygen_bond_angstrom": 1.568, "share_of_its_oxygens_on_Si": 0.28, "share_of_its_oxygens_on_Hf": 0.83}, "Ge": {"effective_coordination_number": 3.98, "oxygen_bond_angstrom": 1.75, "share_of_its_oxygens_on_Si": 0.5, "share_of_its_oxygens_on_Hf": 0.5}}, "Si_O_Si_bridges": 43, "oxygens_on_one_Si": 10, "O_O_bonds": 0}, "structure_from_the_learned_potentials": {"cell_angstrom": [10.5, 10.5, 28.0], "elements": "Si O Si O O O O O O Si O O Si O O O Si O O O Si O O O Si O O O O O Si O Si Si Si Si Si Si O O O O O Si Si O O O Si O O Si O Si Si O O Si O Si O O O O Si O O O O O Si O O Hf O O O O O O O O Hf Hf O Hf O O Hf O O O O O O O O O Hf Hf Hf Hf Hf Hf Hf O Hf O O O O O Hf Hf Hf Hf O O O Hf O O O Hf O O O Hf O O O O O Hf Hf O O O O Hf O Hf O O O Be Ge Be O O O Be O O O Be Ge Be O Be O O", "tags": "001010011000010001111111000001010000111000110110110101100110010001101110211221221112112121212112221212111221111211212211222211222212122112121221111111111111111111", "positions_angstrom": [[4.132, 8.754, 5.92], [2.688, 8.373, 5.218], [10.041, 8.804, 13.082], [7.721, 10.191, 6.281], [8.508, 9.335, 12.823], [3.812, 10.216, 6.528], [1.936, 1.716, 6.038], [3.352, 2.382, 10.703], [3.743, 8.834, 12.263], [5.612, 3.394, 6.632], [0.353, 2.418, 8.128], [10.269, 0.332, 6.634], [8.254, 7.881, 8.455], [9.576, 2.66, 10.298], [8.756, 3.938, 7.89], [3.432, 5.638, 8.338], [9.342, 2.672, 8.722], [1.696, 0.478, 10.645], [1.127, 5.486, 12.536], [7.444, 4.025, 10.186], [4.267, 8.883, 10.711], [6.054, 5.982, 9.32], [0.256, 1.999, 12.464], [1.403, 6.395, 10.029], [0.407, 1.832, 6.59], [3.043, 1.366, 8.308], [9.001, 9.326, 8.438], [4.945, 4.82, 6.208], [0.233, 7.231, 5.54], [10.439, 7.715, 11.949], [9.237, 6.753, 5.978], [4.218, 10.376, 10.123], [8.638, 3.799, 6.264], [2.546, 6.866, 8.963], [3.883, 5.871, 6.783], [1.753, 7.31, 6.065], [0.426, 6.303, 11.328], [9.313, 2.402, 11.859], [7.705, 0.766, 14.612], [9.83, 2.774, 5.763], [2.514, 5.866, 5.888], [5.71, 3.415, 8.236], [2.697, 1.104, 13.033], [3.399, 1.087, 14.478], [7.04, 8.724, 6.062], [7.142, 6.023, 11.818], [7.65, 6.816, 17.395], [8.46, 1.379, 8.244], [5.935, 4.346, 9.593], [0.602, 10.01, 12.89], [4.424, 7.41, 6.808], [8.216, 4.847, 11.361], [5.634, 8.903, 5.258], [6.636, 6.921, 10.514], [1.334, 0.776, 12.207], [9.16, 6.843, 7.601], [8.917, 5.226, 5.55], [3.084, 1.07, 9.914], [8.039, 7.51, 9.973], [3.354, 1.25, 6.739], [6.888, 8.104, 7.584], [9.609, 5.491, 10.85], [7.098, 3.296, 5.967], [4.581, 2.198, 6.228], [8.854, 0.055, 7.394], [6.041, 10.361, 12.832], [8.161, 1.288, 12.072], [1.863, 7.658, 7.685], [8.661, 3.766, 12.506], [5.742, 8.204, 10.855], [7.618, 0.145, 13.06], [8.114, 7.74, 5.315], [9.175, 1.477, 22.728], [6.468, 2.444, 15.503], [2.815, 4.998, 19.061], [6.366, 1.475, 22.778], [9.176, 4.98, 22.725], [5.117, 6.213, 16.716], [1.436, 3.226, 20.966], [3.931, 8.476, 22.729], [8.023, 8.556, 19.138], [0.032, 5.081, 18.52], [1.471, 8.524, 17.644], [10.47, 10.224, 22.354], [8.098, 4.921, 19.088], [4.221, 3.189, 18.682], [3.926, 1.482, 22.724], [5.75, 3.071, 17.321], [7.803, 1.477, 21.255], [1.662, 4.511, 15.185], [3.967, 6.725, 20.769], [2.937, 8.405, 19.167], [9.182, 8.478, 22.728], [4.956, 4.281, 10.824], [2.186, 1.583, 15.487], [3.923, 4.98, 22.729], [6.365, 4.975, 22.779], [3.961, 3.233, 20.769], [6.782, 4.938, 17.412], [5.22, 6.726, 22.354], [5.24, 6.133, 14.764], [2.555, 4.977, 21.253], [9.418, 3.22, 18.49], [9.299, 6.778, 18.646], [4.184, 6.693, 18.553], [6.686, 3.227, 20.965], [10.473, 6.726, 22.35], [8.193, 3.428, 16.936], [7.98, 1.462, 19.009], [0.554, 3.057, 16.98], [4.743, 1.997, 14.725], [9.212, 3.225, 20.771], [1.643, 4.976, 17.343], [1.54, 1.291, 17.541], [7.803, 4.977, 21.254], [4.295, 10.088, 18.727], [9.215, 10.225, 20.77], [1.116, 4.977, 22.776], [3.923, 10.057, 14.754], [9.36, 10.185, 18.641], [1.116, 1.475, 22.782], [6.372, 8.478, 22.78], [6.689, 10.225, 20.962], [5.215, 3.227, 22.352], [2.861, 10.118, 17.339], [5.274, 1.32, 18.951], [6.691, 6.728, 20.968], [5.223, 10.225, 22.353], [1.439, 10.227, 20.966], [3.966, 10.223, 20.772], [0.108, 8.528, 19.116], [9.216, 6.728, 20.768], [10.354, 7.342, 16.94], [2.558, 8.478, 21.255], [2.552, 1.477, 21.255], [2.777, 1.55, 19.118], [2.953, 3.371, 17.109], [1.442, 6.728, 20.96], [10.026, 8.303, 14.594], [10.466, 3.225, 22.355], [0.321, 10.173, 17.125], [7.808, 8.477, 21.256], [1.122, 8.475, 22.778], [6.685, 0.819, 16.794], [6.452, 4.519, 15.198], [9.497, 8.314, 15.98], [4.875, 9.238, 13.526], [7.643, 10.466, 15.984], [5.48, 8.485, 18.27], [3.412, 6.328, 14.208], [8.344, 9.301, 16.724], [1.841, 3.078, 15.75], [2.55, 6.801, 17.218], [3.434, 7.92, 9.758], [5.352, 5.01, 18.909], [6.619, 1.516, 18.182], [2.385, 5.027, 13.621], [7.09, 8.255, 17.865], [5.787, 7.951, 14.28], [3.881, 3.503, 11.514], [10.475, 1.44, 18.866], [3.47, 3.887, 12.983]]}, "structure_after_r2SCAN": {"cell_angstrom": [10.5, 10.5, 28.0], "elements": "Si O Si O O O O O O Si O O Si O O O Si O O O Si O O O Si O O O O O Si O Si Si Si Si Si Si O O O O O Si Si O O O Si O O Si O Si Si O O Si O Si O O O O Si O O O O O Si O O Hf O O O O O O O O Hf Hf O Hf O O Hf O O O O O O O O O Hf Hf Hf Hf Hf Hf Hf O Hf O O O O O Hf Hf Hf Hf O O O Hf O O O Hf O O O Hf O O O O O Hf Hf O O O O Hf O Hf O O O Be Ge Be O O O Be O O O Be Ge Be O Be O O", "tags": "001010011000010001111111000001010000111000110110110101100110010001101110211221221112112121212112221212111221111211212211222211222212122112121221111111111111111111", "positions_angstrom": [[4.132, 8.754, 5.92], [2.688, 8.373, 5.218], [10.128, 8.569, 12.974], [7.721, 10.191, 6.281], [8.61, 9.103, 12.672], [3.812, 10.216, 6.528], [1.936, 1.716, 6.038], [3.635, 2.252, 10.815], [3.734, 8.739, 12.187], [5.612, 3.394, 6.632], [0.353, 2.418, 8.128], [10.269, 0.332, 6.634], [8.254, 7.881, 8.455], [9.586, 2.584, 10.298], [8.756, 3.938, 7.89], [3.432, 5.638, 8.338], [9.342, 2.672, 8.722], [1.784, 0.484, 10.546], [1.165, 5.031, 12.267], [7.345, 3.815, 10.252], [4.322, 8.815, 10.666], [6.239, 5.913, 9.272], [0.236, 1.746, 12.44], [1.394, 6.29, 9.951], [0.407, 1.832, 6.59], [3.043, 1.366, 8.308], [9.001, 9.326, 8.438], [4.945, 4.82, 6.208], [0.233, 7.231, 5.54], [10.491, 7.365, 11.975], [9.237, 6.753, 5.978], [4.325, 10.308, 10.071], [8.638, 3.799, 6.264], [2.546, 6.866, 8.963], [3.883, 5.871, 6.783], [1.753, 7.31, 6.065], [0.426, 6.029, 11.204], [9.312, 2.218, 11.83], [7.81, 0.469, 14.506], [9.83, 2.774, 5.763], [2.514, 5.866, 5.888], [5.71, 3.415, 8.236], [2.714, 0.898, 12.954], [3.431, 0.737, 14.374], [7.04, 8.724, 6.062], [7.218, 5.892, 11.791], [7.454, 6.406, 17.17], [8.46, 1.379, 8.244], [5.933, 4.328, 9.57], [0.704, 9.73, 12.666], [4.424, 7.41, 6.808], [8.216, 4.654, 11.337], [5.634, 8.903, 5.258], [6.735, 6.835, 10.513], [1.361, 0.585, 12.107], [9.16, 6.843, 7.601], [8.917, 5.226, 5.55], [3.219, 1.038, 9.901], [8.092, 7.523, 9.991], [3.354, 1.25, 6.739], [6.888, 8.104, 7.584], [9.579, 5.278, 10.723], [7.098, 3.296, 5.967], [4.581, 2.198, 6.228], [8.854, 0.055, 7.394], [6.124, 10.007, 12.834], [8.15, 1.094, 11.999], [1.863, 7.658, 7.685], [8.679, 3.587, 12.498], [5.748, 8.049, 10.85], [7.691, -0.121, 12.95], [8.114, 7.74, 5.315], [8.991, 1.04, 22.475], [6.499, 2.063, 15.326], [2.62, 4.556, 18.836], [6.182, 1.037, 22.525], [8.992, 4.542, 22.472], [4.911, 5.742, 16.438], [1.252, 2.788, 20.713], [3.748, 8.038, 22.476], [7.82, 8.129, 18.901], [-0.157, 4.658, 18.308], [1.293, 8.075, 17.411], [10.286, 9.787, 22.102], [7.91, 4.474, 18.83], [4.082, 2.773, 18.437], [3.742, 1.045, 22.471], [5.721, 2.607, 17.196], [7.62, 1.039, 21.002], [1.526, 4.064, 14.95], [3.783, 6.288, 20.516], [2.758, 7.964, 18.925], [8.998, 8.04, 22.475], [4.875, 4.414, 10.729], [2.201, 1.191, 15.381], [3.739, 4.542, 22.476], [6.181, 4.538, 22.526], [3.777, 2.795, 20.516], [6.585, 4.546, 17.135], [5.036, 6.289, 22.102], [4.952, 5.625, 14.439], [2.371, 4.54, 21.0], [9.256, 2.802, 18.246], [9.11, 6.338, 18.395], [3.998, 6.247, 18.273], [6.502, 2.789, 20.712], [10.289, 6.289, 22.097], [8.103, 3.012, 16.64], [7.776, 1.038, 18.768], [0.494, 2.648, 16.826], [4.733, 1.69, 14.566], [9.028, 2.788, 20.518], [1.453, 4.559, 17.125], [1.342, 0.824, 17.302], [7.619, 4.539, 21.001], [4.121, 9.636, 18.472], [9.031, 9.787, 20.518], [0.933, 4.539, 22.523], [3.974, 9.726, 14.682], [9.164, 9.753, 18.398], [0.932, 1.038, 22.529], [6.188, 8.04, 22.527], [6.506, 9.788, 20.71], [5.032, 2.789, 22.1], [2.674, 9.666, 17.118], [5.071, 0.861, 18.709], [6.507, 6.29, 20.715], [5.039, 9.787, 22.1], [1.256, 9.789, 20.713], [3.782, 9.786, 20.519], [-0.084, 8.087, 18.877], [9.032, 6.29, 20.515], [10.168, 6.885, 16.707], [2.375, 8.04, 21.002], [2.368, 1.039, 21.002], [2.578, 1.167, 18.848], [2.948, 3.117, 16.812], [1.258, 6.291, 20.708], [10.13, 8.148, 14.507], [10.282, 2.788, 22.102], [0.14, 9.722, 16.903], [7.624, 8.039, 21.003], [0.939, 8.037, 22.525], [6.526, 0.364, 16.564], [6.299, 4.108, 15.014], [9.42, 8.001, 15.8], [4.908, 8.886, 13.452], [7.556, 10.079, 15.795], [5.294, 8.025, 18.03], [3.071, 6.243, 14.274], [8.235, 8.903, 16.502], [1.938, 2.702, 15.581], [2.359, 6.367, 16.992], [3.409, 7.918, 9.747], [5.168, 4.6, 18.662], [6.409, 1.123, 17.928], [2.28, 4.855, 13.553], [6.87, 7.793, 17.673], [5.646, 7.429, 14.046], [4.032, 3.508, 11.521], [10.267, 0.998, 18.622], [3.804, 4.08, 13.066]]}, "run_times": ["melt and quench of 2 cells with the learned potential PET-MAD, 64 runs (162 atoms): 2,275 to 5,627 s each on 4 vCPUs (AMD EPYC, Intel Xeon).", "r²SCAN relaxation, 128 runs (162 atoms): 109 to 960 s each on 16 vCPUs (AMD EPYC, Intel Xeon).", "HSE06 single point, 4 runs (162 atoms): 334 to 816 s each on 16 vCPUs (AMD EPYC, Intel Xeon)."]}